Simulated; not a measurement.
{"formula": "Sr3MnAs3", "space_group": "Pnma", "property": "electric field gradients and quadrupole couplings", "method": {"name": "r²SCAN+rVV10", "program": "dft", "known_error": "In our tests on 74 crystals, none a known magnet or with a U, 83 quadrupole couplings lay typically 10% from the measured ones, but small ones can be far off, and in four salts with nearly degenerate d orbitals Fe's Mössbauer splittings were mostly 1.6 to 3 times too large."}, "notes": ["The gradients are for atoms at rest. Vzz is the tensor's principal value of largest size. A coupling is the size of eQVzz/h, for the isotope's tabulated quadrupole moment Q (Stone, IAEA, INDC(NDS)-0833, 2021). A site's number counts its element's sites in the structure's order.", "The gradients are those of the magnetic state, whose order, uneven filling of the orbitals or slight distortion can give a site a gradient or an asymmetry that the structure's symmetry forbids. Where it makes a site's atoms differ, the largest is given. An NQR line leaves out the hyperfine field of that order, which would split it.", "The remaining notes are on the crystal's structure and ground state.", "r²SCAN+rVV10 can give a metal moments that are too large, or that the real one lacks, and can choose the wrong order."], "caution": "Some of these results are doubtful; see the notes after them.", "structure": {"cell": {"a": 12.681, "b": 4.446, "c": 13.835}, "sites": [["Sr", "4c", 0.073, 0.25, 0.1058], ["Sr", "4c", 0.2769, 0.25, 0.2854], ["Sr", "4c", 0.3594, 0.25, 0.9913], ["Mn", "4c", 0.0527, 0.25, 0.7037], ["As", "4c", 0.0335, 0.25, 0.3434], ["As", "4c", 0.1003, 0.25, 0.8826], ["As", "4c", 0.234, 0.25, 0.6232]], "relaxed_in": "r²SCAN+rVV10", "starting_structure": "a calculated one from the Alexandria database"}, "values": {"sites": {"Sr1": {"Vzz_1e21_V_per_m2": 2.28, "asymmetry": 0.61, "isotope": "87Sr", "quadrupole_coupling_size_MHz": 16.8, "highest_NQR_line_MHz": 2.71}, "Sr2": {"Vzz_1e21_V_per_m2": 4.75, "asymmetry": 0.8, "isotope": "87Sr", "quadrupole_coupling_size_MHz": 35.0, "highest_NQR_line_MHz": 5.52}, "Sr3": {"Vzz_1e21_V_per_m2": 3.53, "asymmetry": 0.21, "isotope": "87Sr", "quadrupole_coupling_size_MHz": 26.0, "highest_NQR_line_MHz": 4.32}, "Mn": {"Vzz_1e21_V_per_m2": 1.78, "asymmetry": 0.03, "isotope": "55Mn", "quadrupole_coupling_size_MHz": 14.2, "highest_NQR_line_MHz": 4.26}, "As1": {"Vzz_1e21_V_per_m2": -4.75, "asymmetry": 0.14, "Vzz_axis": "at 90° to its shortest bond (to Mn)", "isotope": "75As", "quadrupole_coupling_size_MHz": 35.8, "highest_NQR_line_MHz": 17.9}, "As2": {"Vzz_1e21_V_per_m2": 5.67, "asymmetry": 0.31, "Vzz_axis": "towards a neighbouring Mn", "isotope": "75As", "quadrupole_coupling_size_MHz": 42.7, "highest_NQR_line_MHz": 21.7}, "As3": {"Vzz_1e21_V_per_m2": 10.9, "asymmetry": 0.16, "Vzz_axis": "towards a neighbouring Mn", "isotope": "75As", "quadrupole_coupling_size_MHz": 81.8, "highest_NQR_line_MHz": 41.1}}}, "ground_state": {"method": "r²SCAN+rVV10", "program": "dft", "energy_above_hull_meV_per_atom": 57, "magnetic_order": "ferromagnetic"}, "notes_on_the_results": {"notes": ["By Löwdin's projections, As1's p orbital along the axis of Vzz holds 1.42 electrons, and the two across it 1.37 each on average; As2's p orbital along the axis of Vzz holds 1.32 electrons, and the two across it 1.37 each on average; As3's p orbital along the axis of Vzz holds 1.24 electrons, and the two across it 1.39 each on average. These counts move charge from anions to cations, so they compare only between sites with like neighbours, and to about 0.03 electron. In our tests an imbalance of under 0.2 electron followed the gradient poorly.", "At Sr1, Sr2, Sr3 and Mn, a coarser mesh of k-points may change the gradient by up to a quarter, or by 0.04 × 10²¹ V/m² where it is small."]}, "run_times": {"this_property": ["r²SCAN+rVV10 single point with electric field gradients, 2 runs (28 atoms, spin-polarised): 1.9 min (84 k-points) and 2.7 min (144 k-points) on 16 vCPUs (AMD EPYC).", "r²SCAN+rVV10 single point (28 atoms, 126 k-points, spin-polarised): 3.2 min on 16 vCPUs (AMD EPYC).", "Together these used 2.1 vCPU-hours."]}}